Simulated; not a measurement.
{"material": "amorphous SiO₂/largely crystalline HfO₂ with an oxide layer of 50% Lu and 50% Nd", "family": "dipole layers between amorphous silica and largely crystalline hafnia", "design": {"dopant": "Lu", "codopant": "Nd", "share": 50}, "added_cations_1e14_per_cm2": {"Lu": 3.63, "Nd": 3.63}, "method": "Learned potentials made this structure. NEP89 quenched the two films, and PET-MAD relaxed them, and then, with every mass set to 25 u, melted the middle of the stack at 5000 K, held it at 3200 K for 4.5 ps, cooled it to 1400 K in 9 ps and then to 100 K, and relaxed it. r²SCAN in our DFT code at 500 eV (PAW, Γ point, dipole correction) then relaxed it for up to 12 steps, towards 0.12 eV/Å. Atoms tagged 0 stayed where the potentials put them, and those tagged 2 moved as one body. The undoped stacks' and crystalline oxides' values were calculated beforehand in our DFT code, with the same PAW files. A threshold shift is the vacuum step of a blank, which is the same stack with a layer of HfO₂, less this stack's. The learned potential is poor for open 4f shells, so it melted La in place of Nd, and only the DFT relaxation tells the two apart. There Nd is trivalent, with its 4f electrons held in the core, so their levels are left out of the gap.", "check_against_measurements": "This method missed its check: for six elements, differences between mean shifts were 0.32 V off, where 0.25 was allowed and predicting no change gives 0.44. That supports a large change's direction, and not its size. The other quantities are unchecked. No measured shift was compared for Lu. No measured shift was compared for Nd.", "limits": "There is no silicon channel, gate metal or fixed charge, and the layer was put at the interface by hand. The potentials have no explicit long-range electrostatics. PET-MAD's energies favour large dipoles more than r²SCAN's do, so it probably exaggerates differences between layers. The slab's free faces can set its gap. The melt's height is fixed by an assumed volume for each oxide, which the added thickness mostly repeats.", "note": "This is one small glass. Its step scatters from glass to glass by 0.6 to 1.2 V, depending on the layer, so only the mean of many is a prediction. A state's shares are as our DFT code divides it among the atoms, and another division would give other shares.", "caution": "Some of these results are doubtful; see the notes after them.", "zero_of_the_shifts": "The blank only adds HfO₂ to HfO₂, which should shift nothing, yet its vacuum step lies 0.26 ± 0.05 V from that of the stack with no layer, for an unknown cause. So the zero of these shifts is unsure by about that much, and those from the blank were mostly more negative than the measured ones.", "threshold_shift_of_all_cells_V": {"mean": -0.295, "standard_error": 0.064, "cells": 128, "mean_from_the_stack_with_no_layer": -0.03}, "r2SCAN": {"vacuum_step_hafnia_less_silica_eV": -1.648, "slab_gap_eV": 4.041, "highest_filled_state_shares": {"O": 0.94, "Si": 0.01, "Hf": 0.02, "Lu": 0.03, "Nd": 0.0}, "lowest_empty_state_shares": {"O": 0.4, "Si": 0.0, "Hf": 0.59, "Lu": 0.0, "Nd": 0.01}, "threshold_shift_V": 0.279, "largest_force_left_eV_per_angstrom": 0.089, "dopants": {"Lu": {"effective_coordination_number": 5.3, "oxygen_bond_angstrom": 2.231, "share_of_its_oxygens_on_Si": 0.48, "share_of_its_oxygens_on_Hf": 0.7}, "Nd": {"effective_coordination_number": 4.92, "oxygen_bond_angstrom": 2.373, "share_of_its_oxygens_on_Si": 0.53, "share_of_its_oxygens_on_Hf": 0.58}}, "Si_O_Si_bridges": 42, "oxygens_on_one_Si": 13, "O_O_bonds": 0}, "structure_from_the_learned_potentials": {"cell_angstrom": [10.5, 10.5, 29.0], "elements": "O O Si O O O O Si Si O O Si O O O Si O O Si Si Si O O Si O O O Si O O Si Si O O O O O Si Si O O O Si Si O O Si O O Si O O O O O O O O O Si O Si Si O O O O Si Si O O Si Hf O O O Hf Hf O O O Hf O Hf O Hf Hf O O Hf Hf O O O O Hf O O O O Hf Hf O Hf Hf O O O O O O O O O Hf Hf Hf Hf O O O O O Hf O O Hf O O O O Hf O O O Hf Hf O O O Hf O O O Lu O Nd O Lu O O O Nd Nd O O Lu O O O O O Lu Nd", "tags": "10001011101011000110110111110011001110110101000100010101111001010000100011221212111121222222212221121212211211221112122212211111111212221122122111111111111111111111", "positions_angstrom": [[9.677, 6.505, 9.464], [0.514, 7.755, 7.926], [7.578, 5.099, 5.965], [5.448, 2.96, 7.319], [8.969, 3.585, 12.814], [6.96, 9.418, 5.747], [10.073, 9.212, 9.853], [10.271, 4.472, 13.351], [2.562, 0.559, 9.374], [1.35, 4.02, 5.38], [0.299, 0.392, 11.665], [0.034, 3.964, 6.365], [1.071, 1.164, 9.466], [6.83, 5.016, 13.721], [3.249, 5.728, 5.61], [6.077, 6.374, 8.218], [7.47, 6.648, 5.391], [1.269, 7.167, 15.166], [10.146, 0.347, 10.004], [3.808, 7.034, 6.375], [3.532, 9.058, 14.262], [10.474, 0.538, 14.149], [5.039, 7.69, 5.546], [1.884, 0.23, 12.269], [0.578, 4.921, 12.052], [8.458, 0.634, 10.657], [2.888, 0.193, 10.947], [5.524, 3.006, 10.804], [6.71, 7.757, 7.651], [0.316, 5.029, 7.556], [7.01, 0.372, 9.72], [6.705, 7.895, 10.788], [4.504, 6.445, 7.749], [2.979, 3.756, 7.452], [4.72, 10.207, 14.219], [6.512, 9.391, 10.179], [10.215, 5.984, 16.886], [4.164, 3.02, 8.276], [9.719, 7.777, 10.489], [8.279, 7.798, 11.228], [4.05, 3.232, 5.128], [1.657, 5.928, 9.721], [5.555, 2.891, 5.712], [7.306, 3.766, 12.862], [9.461, 0.794, 8.559], [3.743, 1.508, 8.684], [9.966, 0.881, 7.029], [5.929, 7.685, 12.171], [0.534, 10.145, 6.716], [2.902, 4.169, 5.86], [2.411, 9.718, 8.456], [6.216, 6.628, 9.829], [6.595, 4.036, 5.2], [6.746, 3.994, 11.302], [0.008, 2.388, 6.752], [6.078, 1.55, 10.362], [4.479, 3.051, 12.027], [2.778, 6.327, 12.057], [0.404, 7.449, 11.552], [0.559, 6.25, 8.567], [9.084, 4.483, 5.799], [10.23, 6.837, 15.493], [1.488, 8.949, 7.37], [4.731, 3.782, 9.595], [8.576, 0.774, 6.219], [6.12, 1.372, 5.537], [6.996, 5.216, 7.5], [7.029, 0.372, 6.473], [1.39, 6.167, 11.349], [2.605, 8.134, 6.484], [6.599, 0.377, 8.098], [6.583, 7.89, 6.027], [9.257, 10.483, 15.779], [3.222, 9.049, 20.13], [6.433, 5.472, 23.864], [1.514, 0.224, 22.058], [4.274, 3.822, 19.866], [2.625, 8.971, 22.34], [4.223, 7.566, 14.256], [9.291, 3.723, 21.86], [9.238, 8.125, 15.442], [1.449, 3.004, 18.722], [3.272, 1.699, 15.663], [9.002, 3.497, 19.719], [3.991, 1.974, 23.828], [4.598, 3.393, 16.454], [0.039, 0.221, 23.445], [4.044, 0.225, 21.864], [9.24, 1.974, 23.82], [2.628, 1.974, 22.349], [7.875, 5.472, 22.336], [9.238, 5.477, 23.816], [6.435, 8.967, 23.865], [2.736, 2.118, 20.184], [1.182, 1.972, 23.872], [5.29, 0.218, 23.449], [4.042, 3.721, 21.865], [8.54, 10.265, 17.771], [8.07, 1.823, 20.25], [6.76, 3.72, 22.057], [3.893, 7.146, 19.695], [5.288, 7.219, 23.443], [0.675, 0.148, 16.521], [5.289, 3.72, 23.45], [7.877, 1.971, 22.342], [8.169, 5.364, 20.178], [5.432, 5.399, 19.914], [1.511, 3.722, 22.059], [5.307, 2.2, 19.603], [5.535, 7.478, 18.572], [9.289, 7.221, 21.853], [6.761, 0.22, 22.055], [10.416, 1.848, 19.276], [3.176, 9.181, 15.908], [1.272, 1.699, 15.167], [0.036, 3.722, 23.448], [7.012, 8.913, 18.224], [2.625, 5.474, 22.342], [1.181, 5.474, 23.866], [9.293, 0.226, 21.858], [5.626, 4.984, 17.052], [4.039, 7.219, 21.858], [6.434, 1.968, 23.869], [4.2, 0.537, 19.751], [3.191, 0.489, 18.011], [2.84, 5.447, 20.246], [9.317, 0.118, 19.658], [5.534, 10.283, 18.465], [0.895, 2.971, 16.841], [0.226, 9.2, 19.273], [6.857, 2.258, 13.27], [0.036, 7.221, 23.44], [7.919, 9.159, 20.128], [1.508, 7.222, 22.048], [3.991, 8.97, 23.815], [7.875, 8.971, 22.334], [6.839, 5.668, 18.493], [3.308, 3.75, 18.018], [6.759, 7.221, 22.047], [1.183, 8.969, 23.865], [4.727, 0.086, 16.507], [9.24, 8.972, 23.81], [3.99, 5.474, 23.82], [6.258, 9.164, 16.297], [4.536, 1.854, 13.777], [2.361, 9.4, 13.173], [6.977, 8.187, 14.286], [2.328, 1.459, 13.249], [9.536, 3.889, 16.269], [8.086, 7.18, 18.089], [2.583, 7.318, 18.131], [5.696, 1.79, 16.025], [4.734, 5.606, 12.629], [3.135, 6.44, 16.053], [4.041, 4.251, 14.802], [7.985, 10.148, 14.106], [1.821, 9.402, 17.82], [9.681, 5.635, 14.382], [8.164, 4.056, 17.962], [8.986, 1.926, 15.709], [0.525, 3.488, 14.371], [0.277, 4.471, 19.294], [8.833, 1.123, 12.902], [10.062, 6.868, 19.36]]}, "structure_after_r2SCAN": {"cell_angstrom": [10.5, 10.5, 29.0], "elements": "O O Si O O O O Si Si O O Si O O O Si O O Si Si Si O O Si O O O Si O O Si Si O O O O O Si Si O O O Si Si O O Si O O Si O O O O O O O O O Si O Si Si O O O O Si Si O O Si Hf O O O Hf Hf O O O Hf O Hf O Hf Hf O O Hf Hf O O O O Hf O O O O Hf Hf O Hf Hf O O O O O O O O O Hf Hf Hf Hf O O O O O Hf O O Hf O O O O Hf O O O Hf Hf O O O Hf O O O Lu O Nd O Lu O O O Nd Nd O O Lu O O O O O Lu Nd", "tags": "10001011101011000110110111110011001110110101000100010101111001010000100011221212111121222222212221121212211211221112122212211111111212221122122111111111111111111111", "positions_angstrom": [[9.672, 6.487, 9.456], [0.514, 7.755, 7.926], [7.578, 5.099, 5.965], [5.448, 2.96, 7.319], [8.918, 3.504, 12.718], [6.96, 9.418, 5.747], [10.046, 9.178, 9.822], [10.238, 4.374, 13.224], [2.56, 0.558, 9.36], [1.35, 4.02, 5.38], [0.283, 0.326, 11.614], [0.034, 3.964, 6.365], [1.068, 1.155, 9.46], [6.8, 4.912, 13.761], [3.249, 5.728, 5.61], [6.077, 6.374, 8.218], [7.47, 6.648, 5.391], [1.192, 7.074, 15.011], [10.142, 0.312, 9.98], [3.808, 7.034, 6.375], [3.494, 8.925, 14.143], [10.461, 0.402, 14.057], [5.039, 7.69, 5.546], [1.857, 0.126, 12.205], [0.514, 4.859, 11.926], [8.431, 0.597, 10.632], [2.895, 0.14, 10.914], [5.501, 3.0, 10.785], [6.71, 7.757, 7.651], [0.316, 5.029, 7.556], [6.979, 0.347, 9.722], [6.693, 7.858, 10.786], [4.504, 6.445, 7.749], [2.979, 3.756, 7.452], [4.69, 10.064, 14.074], [6.47, 9.364, 10.198], [10.141, 5.899, 16.76], [4.164, 3.02, 8.276], [9.711, 7.752, 10.487], [8.268, 7.778, 11.232], [4.05, 3.232, 5.128], [1.669, 5.936, 9.7], [5.555, 2.891, 5.712], [7.269, 3.704, 12.836], [9.461, 0.794, 8.559], [3.743, 1.508, 8.684], [9.966, 0.881, 7.029], [5.911, 7.584, 12.159], [0.534, 10.145, 6.716], [2.902, 4.169, 5.86], [2.411, 9.718, 8.456], [6.224, 6.603, 9.821], [6.595, 4.036, 5.2], [6.695, 4.011, 11.298], [0.008, 2.388, 6.752], [6.046, 1.535, 10.361], [4.45, 3.052, 12.006], [2.752, 6.217, 12.071], [0.402, 7.417, 11.54], [0.559, 6.25, 8.567], [9.084, 4.483, 5.799], [10.168, 6.73, 15.354], [1.488, 8.949, 7.37], [4.723, 3.791, 9.585], [8.576, 0.774, 6.219], [6.12, 1.372, 5.537], [6.996, 5.216, 7.5], [7.029, 0.372, 6.473], [1.382, 6.126, 11.324], [2.605, 8.134, 6.484], [6.599, 0.377, 8.098], [6.583, 7.89, 6.027], [9.218, 10.355, 15.662], [3.088, 8.905, 19.926], [6.3, 5.324, 23.673], [1.381, 0.076, 21.867], [4.173, 3.691, 19.683], [2.492, 8.823, 22.149], [4.199, 7.436, 14.173], [9.158, 3.574, 21.668], [9.145, 7.996, 15.286], [1.335, 2.922, 18.582], [3.221, 1.631, 15.54], [8.888, 3.355, 19.538], [3.858, 1.826, 23.637], [4.494, 3.293, 16.292], [-0.094, 0.072, 23.254], [3.911, 0.076, 21.673], [9.106, 1.825, 23.628], [2.495, 1.825, 22.158], [7.742, 5.323, 22.145], [9.105, 5.328, 23.624], [6.302, 8.819, 23.673], [2.626, 1.983, 20.002], [1.049, 1.824, 23.681], [5.157, 0.07, 23.258], [3.908, 3.573, 21.674], [8.441, 10.15, 17.616], [7.962, 1.677, 20.058], [6.627, 3.571, 21.866], [3.778, 6.991, 19.513], [5.155, 7.07, 23.251], [0.616, 0.039, 16.44], [5.156, 3.572, 23.259], [7.744, 1.822, 22.151], [8.054, 5.233, 20.002], [5.321, 5.268, 19.777], [1.378, 3.574, 21.868], [5.197, 2.068, 19.434], [5.459, 7.366, 18.467], [9.156, 7.072, 21.662], [6.628, 0.072, 21.864], [10.318, 1.726, 19.115], [3.122, 9.079, 15.769], [1.219, 1.587, 15.065], [-0.097, 3.573, 23.256], [6.918, 8.792, 18.069], [2.492, 5.325, 22.151], [1.048, 5.326, 23.675], [9.16, 0.077, 21.666], [5.496, 4.87, 16.957], [3.906, 7.071, 21.667], [6.301, 1.82, 23.677], [4.102, 0.408, 19.579], [3.11, 0.358, 17.848], [2.713, 5.282, 20.055], [9.232, -0.025, 19.483], [5.458, 10.172, 18.313], [0.784, 2.886, 16.707], [0.102, 9.006, 19.092], [6.809, 2.185, 13.179], [-0.097, 7.073, 23.248], [7.809, 9.032, 19.958], [1.375, 7.074, 21.856], [3.858, 8.821, 23.623], [7.742, 8.822, 22.143], [6.73, 5.559, 18.358], [3.201, 3.62, 17.842], [6.626, 7.073, 21.856], [1.05, 8.82, 23.673], [4.662, -0.016, 16.375], [9.107, 8.824, 23.619], [3.856, 5.326, 23.629], [6.167, 9.027, 16.155], [4.53, 1.692, 13.639], [2.322, 9.269, 13.066], [6.94, 8.126, 14.192], [2.308, 1.342, 13.184], [9.431, 3.787, 16.096], [7.985, 7.053, 17.904], [2.521, 7.148, 17.941], [5.615, 1.697, 15.843], [4.72, 5.52, 12.628], [3.054, 6.319, 15.867], [3.924, 4.3, 14.722], [7.945, 10.065, 13.994], [1.765, 9.233, 17.703], [9.638, 5.514, 14.269], [8.062, 3.945, 17.788], [8.937, 1.804, 15.549], [0.492, 3.36, 14.212], [0.144, 4.376, 19.14], [8.81, 1.064, 12.845], [9.904, 6.708, 19.139]]}, "notes_on_the_results": {"known_limit": "Where our DFT code holds a lanthanide's 4f shell in the core, it uses pslibrary's PAW files with an added f projector. That projector was set by agreement with VASP, so a repeat in VASP isn't wholly independent. "}, "run_times": ["melt and quench of 2 cells with the learned potential PET-MAD, 64 runs (164 atoms): 2,451 to 6,297 s each on 4 vCPUs (AMD EPYC, Intel Xeon).", "r²SCAN relaxation in our DFT code, 128 runs (164 atoms): 128 to 1,250 s each on 16 vCPUs (AMD EPYC, Intel Xeon).", "HSE06 single point in our DFT code, 4 runs (164 atoms): 422 to 1,020 s each on 16 vCPUs (AMD EPYC, Intel Xeon)."]}